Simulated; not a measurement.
{"formula": "CaAg2ZrF8", "space_group": "I-4", "property": "Bader charges", "method": {"name": "r²SCAN, with Bader's analysis of the density", "program": "our DFT code", "known_error": "In our tests on over 100 crystals, our DFT code's and VASP's mean charges of an element differed by 0.01 e in the median, and by about 0.3 e at most, in perchlorates, where our DFT code's match a calculation with all the electrons."}, "notes": ["A Bader charge is not an oxidation state: in a salt it's usually smaller, and in an alloy it also counts how the atoms share the space.", "Our own script averages the atoms' charges, and gives any maximum of the density on a bond between two like atoms of a non-metal or metalloid to those atoms.", "The remaining notes are on the crystal's structure and ground state.", "r²SCAN puts Cu's and Ag's filled d levels too high, so such a compound's gap is typically 1 to 2 eV too narrow, and can close."], "structure": {"cell": {"a": 5.786, "c": 10.051}, "sites": [["Ag", "2a", 0, 0, 0], ["Ag", "2c", 0, 0.5, 0.25], ["Ca", "2b", 0, 0, 0.5], ["Zr", "2d", 0, 0.5, 0.75], ["F", "8g", 0.1566, 0.3341, 0.9172], ["F", "8g", 0.1869, 0.2121, 0.679]], "relaxed_in": "r²SCAN", "starting_structure": "a calculated one, made by putting other elements into a structure from the Materials Project or the Crystallography Open Database and relaxing it with the learned potential PET-OMat"}, "values": {"mean_charges_e": {"Ag": 0.79, "Ca": 1.72, "Zr": 2.89, "F": -0.77}, "mean_basin_volumes_Å3": {"Ag": 20.6, "Ca": 11.9, "Zr": 9.4, "F": 13.2}}, "ground_state": {"method": "r²SCAN", "program": "our DFT code", "energy_above_hull_meV_per_atom": 36, "magnetic_order": "none"}, "run_times": {"this_property": ["Our DFT code, r²SCAN single point with Bader charges (12 atoms, 245 k-points): 30 s on 4 vCPUs (AMD EPYC)."]}}